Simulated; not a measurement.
{"formula": "MgZn2Cl6", "space_group": "Ibam", "property": "relaxed structure and formation energy", "method": {"name": "r²SCAN+rVV10", "program": "dft"}, "notes": ["A learned potential took the relaxation's first steps, and DFT finished it. No distortion of lower symmetry was looked for, except any that an order of spins or orbitals brings, so the crystal may be unstable against one.", "The hull is built from a list of measured and predicted phases of these elements, in the same method. Most of those were relaxed by a learned potential and then loosely by DFT, which in a few left the potential's cell as it was.", "A label such as Cl1 counts that element's sites, in the structure's order.", "The formation energy is relative to hcp Mg, hcp Zn and Cl₂ molecules.", "Our list of phases has no other structure of this formula, so none was compared.", "The gap of a halide in r²SCAN+rVV10 is typically 25 to 35% too narrow, by our tests."], "caution": "Some of these results are doubtful; see the notes after them.", "structure": {"cell": {"a": 6.06, "b": 12.889, "c": 12.235}, "sites": [["Mg", "4a", 0, 0, 0.25], ["Zn", "8j", 0.1174, 0.1752, 0], ["Cl", "8j", 0.2445, 0.3422, 0], ["Cl", "16k", 0.2453, 0.3977, 0.3465]], "relaxed_in": "r²SCAN+rVV10", "before_relaxation": {"source": "a calculated one from the Alexandria database", "space_group": "C2/c", "cell": {"a": 13.664, "b": 13.883, "c": 6.372, "beta": 115.11}, "sites": [["Mg", "4e", 0, 0.2251, 0.25], ["Zn", "8f", 0.2318, 0.4218, 0.3672], ["Cl", "8f", 0.0983, 0.1263, 0.5762], ["Cl", "8f", 0.1092, 0.3151, 0.117], ["Cl", "8f", 0.2054, 0.4271, 0.7001]]}}, "values": {"formation_energy_eV_per_atom": -1.635, "energy_above_hull_meV_per_atom": 57, "cohesive_energy_eV_per_atom": 3.09, "band_gap_eV": 5.09, "gap_is_direct": false, "least_direct_gap_eV": 5.12, "density_g_per_cm3": 2.56, "volume_Å3_per_atom": 26.55, "magnetic_order": "none", "dimensions_of_bonding": 3, "is_polar": false, "nearest_neighbours_Å": {"Zn–Cl": 2.26, "Mg–Cl": 2.35}, "neighbours": {"Mg": "4 Cl at 2.35 Å [MgCl₄ tetrahedron, angles 98 to 120°]", "Zn": "4 Cl (2 at 2.26, 1 at 2.27 and 1 at 2.29 Å) [ZnCl₄ tetrahedron, angles 106 to 115°]", "Cl1": "2 Zn at 2.27 and 2.29 Å (104° apart)", "Cl2": "1 Zn at 2.26 Å and 1 Mg at 2.35 Å"}, "shortest_distances_of_other_pairs_Å": {"Zn–Zn": 3.59, "Mg–Zn": 3.87}, "lowest_mixture_of_other_formulas": [{"formula": "ZnCl2", "space_group": "P4_2/nmc", "share_of_atoms": 0.667, "formation_energy_eV_per_atom": -1.424, "structure_is_from": "the Materials Project"}, {"formula": "MgCl2", "space_group": "R-3m", "share_of_atoms": 0.333, "formation_energy_eV_per_atom": -2.229, "structure_is_from": "the Materials Project"}], "energy_above_that_mixture_meV_per_atom": 57}, "notes_on_the_results": {"notes": ["The crystal's relaxation moved far from the starting structure.", "The crystal's relaxation began in space group C2/c with 18 atoms in the primitive cell, and ended within 0.03 Å of the higher symmetry of space group Ibam.", "Through its 4 Cl, Mg shares corners with 4 Zn. Through its 4 Cl, Zn shares corners with 2 Mg and 2 Zn (Zn–Cl–Zn 104°).", "No moments survive from a start with parallel spins.", "The band gap is indirect, from the zone-boundary point k = (0, 1, 0) to Γ. The least direct gap lies at Γ. Here k is in the reciprocal axes of the conventional cell."], "on_the_method": {"known_error": "On compounds with a large volume per atom in our tests, it missed measured formation enthalpies by 0.06 eV per atom and volumes by 1.7% on average. Its competing phases and elements may have used any of our builds. Put on one zero, their energies agreed within 0.13 meV per atom in nine of ten, but about one magnetic run in fifty ended in another state."}}, "run_times": {"relaxation_and_ground_state": ["The learned potential PET-MAD, first guess at the structure, which DFT may not use (18 atoms): 8 s on 4 vCPUs (AMD EPYC).", "r²SCAN+rVV10 single point (18 atoms, 24 k-points, spin-polarised): 12 s on 16 vCPUs (Intel Xeon).", "r²SCAN+rVV10 relaxation, 3 runs (18 atoms): from 8 s (24 k-points, 2 steps) to 24 s (24 k-points, 9 steps) on 16 vCPUs (Intel Xeon), summing to 43 s.", "r²SCAN+rVV10 single point with band energies, 3 runs (18 atoms, 24 k-points): from 7 s (bands at 17 k-points) to 13 s (bands at 70 k-points) on 16 vCPUs (Intel Xeon), summing to 28 s.", "Together these used 23 vCPU-minutes."]}}